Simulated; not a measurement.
{"formula": "Sr3Al8", "space_group": "Immm", "property": "plasma frequency and Fermi velocity", "method": {"name": "r²SCAN", "program": "The DFT code and BoltzTraP2 26.3.1", "known_error": "In our tests on 28 metals, its plasma frequencies missed the measured ones by 13% in the median and were mostly too high, most of all in the magnets Fe and FeSn, at 1.7 and 2.6 times the measured."}, "notes": ["BoltzTraP2 interpolated the bands from 6787 irreducible k-points. The sums over the Fermi surface are at 300 K, without spin–orbit coupling. The plasma frequency is Drude's, unscreened. All electrons are taken to have one mean free path λ, which isn't calculated. Correlations that make electrons heavier are left out."], "values": {"plasma_frequency_eV": 3.57, "rms_fermi_velocity_1e5_m_per_s": 5.41, "resistivity_times_mean_free_path_1e-16_ohm_m2": 22.0, "lowest_plasma_frequency_eV": 1.66, "highest_plasma_frequency_eV": 4.73, "resistivity_times_mean_free_path_along_best_axis_1e-16_ohm_m2": 12.3, "resistivity_times_mean_free_path_along_worst_axis_1e-16_ohm_m2": 84.6}, "structure": {"cell": {"a": 4.46, "b": 4.542, "c": 27.086}, "sites": [["Sr", "2a", 0, 0, 0], ["Sr", "4j", 0.5, 0, 0.3509], ["Al", "4i", 0, 0, 0.2507], ["Al", "4i", 0, 0, 0.4512], ["Al", "4j", 0.5, 0, 0.0964], ["Al", "4j", 0.5, 0, 0.1938]], "relaxed_in": "r²SCAN", "starting_structure": "a calculated one from the Open Quantum Materials Database"}, "ground_state": {"method": "r²SCAN", "program": "dft", "energy_above_hull_meV_per_atom": 19, "magnetic_order": "none"}, "notes_on_the_results": {"notes": ["The plasma frequency is 4.73 eV along a, 3.61 along b and 1.66 along c, with a root mean square of 3.57. On their own k-mesh, these sums have 0.42 states per eV and atom at the Fermi level.", "The resistivity times λ is 12.3 × 10⁻¹⁶ Ω m² along a, 23.2 along b and 84.6 along c, with a harmonic mean of 22.0."]}, "run_times": {"this_property": ["r²SCAN single point with band energies, 14 runs (11 atoms, 144 k-points): from 7 s (bands at 67 k-points) to 45 s (bands at 2,263 k-points) on 16 vCPUs (AMD EPYC), summing to 4.8 min.", "BoltzTraP2, band interpolation and Boltzmann transport, 5 runs (11 atoms, 6 bands): from 4 s (67 irreducible k-points) to 51 s (2,500 irreducible k-points) on 4 vCPUs (AMD EPYC), summing to 75 s.", "BoltzTraP2, band interpolation and Boltzmann transport (11 atoms, 6 bands, 6,787 irreducible k-points): 2.5 min on 32 vCPUs (Intel Xeon).", "Together these used 2.7 vCPU-hours."]}}